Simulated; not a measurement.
{"formula": "NiHf2S4", "space_group": "Fd-3m", "property": "electric field gradients and quadrupole couplings", "method": {"name": "r²SCAN", "program": "dft", "known_error": "In our tests on 74 crystals, 83 quadrupole couplings of various elements lay typically 10% from the measured ones, and within 25% four times in five, though small ones can be far off."}, "notes": ["The gradients are for atoms at rest. Vzz is the tensor's principal value of largest size. A coupling is the size of eQVzz/h, for the isotope's tabulated quadrupole moment Q (Stone, IAEA, INDC(NDS)-0833, 2021).", "Spin–orbit coupling is left out, which can move the gradients at and beside Hf. In our tests it moved some heavy elements' by next to nothing, and Bi's in Bi₂Se₃ by over half."], "caution": "Some of these results are doubtful; see the notes after them.", "values": {"sites": {"Ni": {"Vzz_1e21_V_per_m2": 0.0}, "Hf": {"Vzz_1e21_V_per_m2": 3.21, "asymmetry": 0.0, "isotope": "177Hf", "quadrupole_coupling_size_MHz": 261, "highest_NQR_line_MHz": 56.0}, "S": {"Vzz_1e21_V_per_m2": 2.19, "asymmetry": 0.0, "Vzz_axis": "along ⟨111⟩ (towards a neighbouring Ni)", "isotope": "33S", "quadrupole_coupling_size_MHz": 3.68, "highest_NQR_line_MHz": 1.84}}}, "structure": {"origin_choice": 2, "cell": {"a": 10.208}, "sites": [["Ni", "8a", 0.125, 0.125, 0.125], ["Hf", "16d", 0.5, 0.5, 0.5], ["S", "32e", 0.2498, 0.2498, 0.2498]], "relaxed_in": "r²SCAN", "starting_structure": "a calculated one from the Alexandria database"}, "ground_state": {"method": "r²SCAN", "program": "dft", "energy_above_hull_meV_per_atom": 72, "magnetic_order": "none"}, "notes_on_the_results": {"notes": ["Among the atoms of S, Vzz lies along 4 different directions.", "By Löwdin's projections, S's p orbital along the axis of Vzz holds 1.54 electrons, and the two across it 1.56 each on average. These counts move charge from anions to cations, so they compare only between sites with like neighbours, and to about 0.03 electron. In our tests an imbalance of under 0.2 electron followed the gradient poorly.", "At Hf, a coarser mesh of k-points may change the gradient by up to a quarter, or by 0.04 × 10²¹ V/m² where it is small.", "The remaining notes are on the crystal's structure and ground state.", "Another structure of this formula, one built by analogy with a form of NiZr₂S₄, in space group Cm, lies 59 meV per atom below the crystal."]}, "run_times": {"this_property": ["r²SCAN single point with electric field gradients, 2 runs (14 atoms): 10 s (7×7×7 k-mesh) and 14 s (9×9×9 k-mesh) on 4 vCPUs (AMD EPYC).", "r²SCAN single point (14 atoms, 7×7×7 k-mesh): 32 s on 4 vCPUs (Intel Xeon).", "Together these used 3.7 vCPU-minutes."]}}